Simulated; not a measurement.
{"film": "amorphous In–Zn oxide (In:Zn = 1:3)", "defect": "an oxygen vacancy", "method": "Plane-wave PAW DFT in VASP 6.6.1, with the potentials In_d, Ga_d_GW, Zn, O and H, at 450 eV, in a periodic amorphous cell of about 72 metal atoms, made self-consistent at the one k-point (¼, ¼, ¼). Each run begins with a rough one in PBEsol, which in a charged cell gives a BRMIX warning, as it starts from neutral atoms. Every run is a single point at a structure that r²SCAN relaxed in our DFT code, in a cell that a learned potential had quenched. A defect's structure is a minimum from a search about one site. It needn't be the lowest there, nor its charge the stable one. The cell has one defect for about 100 O, and a uniform background cancels any charge. Its O are matched to the perfect film's by the least movement, which also names any vacant site, and a distance from the defect is from the nearest of that site and its H. r²SCAN and LAK are meta-GGAs, and HSE06 is a screened hybrid. A shift is a core electron's binding energy, as XPS sees it, less its element's mean in the perfect cell. An initial-state shift has no hole, and is that of the depth of r²SCAN's 1s level, for the metals too. A shift with the hole comes from the cost in total energy of taking an electron from one atom's O 1s, In 3d, Ga 2p or Zn 2p shell and out of the cell, while the valence electrons relax, without spin, and the atoms and the other core electrons are held. That cost less the 1s level's depth is set against its mean over eight O, or two atoms of that metal, drawn at random from the perfect cell, and the difference is added to the initial-state shift. A defect's cell is aligned with the perfect one on the levels of the half of the atoms that lie furthest from the defect. The atoms described are any hydroxyl's O, the nearest metal to any H on metal and, where electrons are trapped, the nearby metal or pair of metals whose spheres gain most s electrons in r²SCAN. Beside an H, those must also match the metals that hold the electrons in our DFT code. If that leaves no O or no metal, the most changed one is added, which is that within 4 Å whose 1s level the defect moves most, up or down. In, Ga and Zn count as bonded to O within 2.65, 2.35 and 2.5 Å, and to H within 2.45, 2.2 and 2.25, and H to O within 1.3.", "film's_making": "The film is modelled by 7 cubic, periodic and stoichiometric cells of 153 atoms, with no surface and no hydrogen of their own. A learned potential cooled each from a melt, at 30 K/ps from 1,900 to 700 K, at no pressure. Most compositions were cooled more slowly, but those like this one then tend to crystallise. 3 more of this film's cells were dropped for beginning to crystallise. r²SCAN relaxed the cells to zero pressure, though a cube keeps a shear stress of about 1 GPa, and aged them: it put a vacancy (neutral, and +2) or a proton at each O, or a hydride beside each metal atom, relaxed, undid that and relaxed again, and kept any form that was over 0.04 eV lower with no O–O or metal–metal bond. A wider search can still find lower ones. A sputtered or ALD film isn't made so, and its structure may differ.", "known_errors": "An initial-state shift can have the wrong sign beside a defect: in our first 450 or so defects, r²SCAN's hole added 0.4 to 1.0 eV at a hydroxyl, and took 0.3 to 1.0 eV from a metal with trapped electrons, 0.2 ± 0.1 from a hydride's metal and 0.1 ± 0.2 from an O beside a vacancy. Beside a charged defect that was alone, with no free carriers, the shifts would be roughly 0.2 eV higher for each positive charge and lower for each negative one, which can be 100% of them, and that isn't added. The few drawn atoms leave the zero of the shifts with a hole unsure by about 0.04 eV, or 8% of a shift of 0.5 eV. In five defects' cells, a cutoff of 600 eV or four k-points moved r²SCAN's shifts by at most 0.01 eV, or 2% of their mean size. Between gases, such shifts were within about 5% of those of PySCF with all electrons, though each metal had only two or three gases. No larger cell was tried, and no second code has repeated a film.", "lab_check": "Against hydroxyls' measured O 1s shifts in eight crystalline hydroxides and oxyhydroxides, r²SCAN's were 14% (0.16 eV) off on average, mostly too small, which passes our bar of 25%. LAK's and HSE06's were 12% off. In amorphous InGaZnO₄, ZnGa₂O₄ and ZnAl₂O₄, seven separations of O 1s from a metal's line, less the same in that metal's own oxide, were 92% (0.23 eV) off in r²SCAN, which misses that bar, though the sources themselves scatter by 0.1 to 0.3 eV. The shifts of metal–metal bonds in GaSe and InSe had the right sign and were 33% too small, but are too few for a test. No shift at a vacancy or a hydride was checked.", "series": "XPS shifts: oxygen vacancies in amorphous In–Zn oxide (In:Zn = 1:3)", "cell": {"name": "cell 4, site 77", "atoms_with_no_defect": "In18 Zn54 O81", "side_Å": 12.36, "film's_density_g/cm³": 6.03}, "charge": "0", "metals_about_the_vacant_site_in_the_perfect_film": "InZn3", "atoms_within_4_Å_of_the_defect_or_described_below,_by_their_numbers_in_this_cell,_xyz_in_Å": "the vacant site: 0.00 0.00 0.00; Zn 47: -0.76 -1.06 1.12; In 12: 0.72 1.24 1.23; Zn 24: 1.44 -1.02 -1.07; Zn 20: -1.58 0.33 -1.77; O 129: -0.61 2.05 -1.81; O 135: 2.21 0.70 -1.62; O 84: 0.79 -1.62 2.17; O 96: 0.46 -2.73 -0.64; O 116: -2.17 0.08 1.97; O 90: 2.86 0.56 1.32; Zn 50: 1.32 2.42 -1.67; O 124: -2.33 -1.46 -1.69; O 80: -1.22 2.70 1.45; O 102: 1.55 2.97 0.33; O 126: -3.16 1.14 -0.86; O 112: -2.15 -2.53 1.09; Zn 68: -2.93 1.62 1.06; Zn 29: -0.79 3.42 -0.32; O 74: 1.07 -1.39 -3.13; O 121: 2.96 -2.06 -0.26; In 7: -1.57 -3.24 -0.81; O 140: 0.60 1.24 3.49; In 17: 2.93 -1.52 1.83; Zn 64: 3.53 1.35 -0.36", "about_this_form": ["In r²SCAN this form's highest filled level lies over the conduction edge or within 0.3 eV of it, so in a larger cell the band may take its electrons."], "atoms": [{"line": "O 1s of atom 135", "is": "the most changed O within 4 Å", "neighbours_(and_how_many_O_each_metal_has)": "Zn at 1.93 Å (4 O), Zn at 1.94 Å (4 O), Zn at 1.97 Å (4 O), Zn at 1.97 Å (4 O)", "from_the_defect_Å": 2.82, "in_the_perfect_film": "Zn at 1.91 Å (4 O), Zn at 1.91 Å (4 O), Zn at 1.94 Å (4 O), Zn at 2.05 Å (5 O)", "moved_from_there_Å": 0.12, "initial-state_shift_in_r²SCAN_eV": 0.09, "of_which_the_change_from_the_perfect_film_eV": 0.37, "shift_with_the_hole_eV": {"r²SCAN": 0.12, "LAK": 0.05, "HSE06": 0.04}}, {"line": "In 3d of atom 12", "is": "a metal with a share of the trapped electrons", "neighbours": "O at 2.11, 2.24, 2.26 and 2.44 Å; nearest metal Zn at 2.74 Å", "from_the_defect_Å": 1.89, "in_the_perfect_film": "O at 2.08, 2.12, 2.15, 2.19 and 2.27 Å; nearest metal Zn at 3.07 Å", "moved_from_there_Å": 0.23, "s_electrons_gained_in_r²SCAN": 0.15, "initial-state_shift_in_r²SCAN_eV": 0.3, "of_which_the_change_from_the_perfect_film_eV": 0.07, "shift_with_the_hole_eV": {"r²SCAN": -0.5, "LAK": -0.5, "HSE06": -0.6}}], "other_atoms_within_4_Å": {"columns": "the atom (and its neighbours), its distance from the defect in Å, its initial-state shift in r²SCAN, and the change in that from the perfect film, in eV", "rows": ["Zn 47 (3 O, was 4 O) 1.72 0.69 0.81", "Zn 24 (4 O, was 5 O) 2.07 0.32 0.77", "Zn 20 (4 O) 2.40 0.25 0.52", "O 129 (Zn4) 2.80 -0.01 0.18", "O 84 (In2Zn2) 2.83 0.09 0.01", "O 96 (InZn3) 2.84 -0.04 0.34", "O 116 (InZn3) 2.93 -0.13 0.01", "O 90 (In2Zn2) 3.20 -0.28 -0.14", "Zn 50 (4 O) 3.22 -0.24 0.14", "O 124 (InZn3) 3.23 -0.05 0.17", "O 80 (InZn3) 3.30 -0.05 -0.21", "O 102 (In2Zn2, was In2Zn) 3.36 -0.28 -0.04", "O 126 (InZn3) 3.47 -0.41 0.02", "O 112 (InZn3) 3.50 -0.20 -0.11", "Zn 68 (4 O) 3.51 -0.32 -0.08", "Zn 29 (5 O, was 4 O) 3.52 0.02 0.02", "O 74 (Zn4) 3.58 -0.24 0.06", "O 121 (In2Zn2) 3.61 -0.20 0.01", "In 7 (5 O) 3.69 -0.17 0.11", "O 140 (In3Zn) 3.75 0.50 -0.20", "In 17 (6 O) 3.77 -0.21 -0.03", "Zn 64 (4 O) 3.80 -0.09 0.04"]}, "initial-state_shifts_in_r²SCAN_of_the_cell's_80_O": {"mean_change_from_the_perfect_film_of_the_14_within_4_Å_eV": 0.03, "greatest_eV": {"here": 0.53, "at_the_same_sites_in_the_perfect_film": 0.7}, "number_over_+0.8_eV": {"here": 0, "at_the_same_sites_in_the_perfect_film": 0}}, "mean_seconds_for_one_hole_on_16_vCPUs,_with_the_last_two_starting_from_r²SCAN's_orbitals": {"the start in PBEsol": 169, "r²SCAN": 318, "LAK": 426, "HSE06": 1920}, "run_times": ["r²SCAN ground state, with core levels and field gradients, in VASP, 2 runs (152 to 153 atoms): 337 to 417 s each on 16 vCPUs (AMD EPYC).", "single points with a core hole in r²SCAN, then LAK, then HSE06, in VASP, 2 runs (152 atoms): 2,435 to 3,235 s each on 16 vCPUs (Intel Xeon).", "LAK ground state, with core levels and field gradients, in VASP (152 atoms): 659 s on 16 vCPUs (AMD EPYC).", "HSE06 ground state, with core levels and field gradients, in VASP (152 atoms): 1,748 s on 16 vCPUs (Intel Xeon)."]}